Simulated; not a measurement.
{"formula": "FrZnH3", "space_group": "P2_1/c", "property": "spin–orbit splittings at the band edges", "method": {"name": "r²SCAN with spin–orbit coupling", "program": "dft", "known_error": "In our tests on 11 semiconductors with no atom heavier than tellurium, r²SCAN's split-off energies were typically 5% under the measured ones (in Carrier and Wei, arXiv:cond-mat/0403409), while its gaps are usually too narrow, and its spin splittings have had only one test against measurement (Sakano et al., arXiv:1205.3005)."}, "notes": ["The bands, and so the gap, were made self-consistent with spin–orbit coupling, with no atom moved.", "The crystal has an inversion, which with time reversal keeps every level twofold, so no band's spins are split.", "Coordinates of k are in the reciprocal axes of the conventional cell.", "The remaining notes are on the crystal's structure and ground state.", "Nearly all the compounds of Fr from which the hull is built are copies of like elements' compounds, so a missing competing phase is likelier than usual.", "The gap in r²SCAN is typically 20 to 30% too narrow, by our tests."], "structure": {"cell": {"a": 6.864, "b": 5.613, "c": 12.222, "beta": 116.35}, "sites": [["Fr", "4e", 0.2223, 0.2463, 0.1803], ["Zn", "4e", 0.3741, 0.6761, 0.969], ["H", "4e", 0.2819, 0.7349, 0.5612], ["H", "4e", 0.2828, 0.7309, 0.3314], ["H", "4e", 0.3473, 0.1409, 0.4614]], "relaxed_in": "r²SCAN", "starting_structure": "a guess, made by putting other elements into another crystal's structure, with its cell estimated from like compounds, by learned potentials and a fit to DFT's volumes"}, "values": {"r²SCAN_gap_without_the_coupling_eV": 4.04, "r²SCAN_gap_with_the_coupling_eV": 4.04, "valence_top_at": "zone-boundary point k = (0.5, 0, 0)", "conduction_bottom_at": "zone-boundary point k = (0.5, 0, 0)", "valence_spin_splitting_meV": 0, "valence_spin_splitting_coefficient_α_eV_Å": 0, "conduction_spin_splitting_meV": 0, "conduction_spin_splitting_coefficient_α_eV_Å": 0}, "ground_state": {"method": "r²SCAN", "program": "dft", "energy_above_hull_meV_per_atom": 0, "magnetic_order": "none"}, "notes_on_the_results": {"notes": ["Without the coupling, neither edge is a threefold level that lies clear of the other bands, so no split-off energy is given."]}, "run_times": {"this_property": ["r²SCAN+SOC single point with band energies (20 atoms, 24 k-points, with a search for the band edges over many further k-points): 10 min on 16 vCPUs (Intel Xeon)."]}}